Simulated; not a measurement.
{"formula": "Mg2GeSe4", "space_group": "Pnma", "property": "point defect", "of": {"defect": "interstitial H"}, "method": {"name": "DD-RSH-CAM supercell at one k-point, with the atoms held where r²SCAN left them after a search in PBEsol, and corrected for its size", "program": "VASP 6.6.1, with our DFT code for the band gap and the permittivities, and pydefect 0.10.1 for the correction", "known_error": "This sort of defect wasn't checked systematically, but donors' levels deeper than 0.1 eV were 0.4 eV from measured ones on average, and anion vacancies' 0.2 eV."}, "notes": ["Charges from +1 to −1 were calculated, in a supercell of 56 atoms whose images lie 10.1 Å apart. There, at one mean-value k-point, away from Γ, VASP relaxed eleven defect structures with PBEsol, and then, with r²SCAN, the best at each charge that the defect held. A relaxation stops, often at its first step in the second functional, once it is predicted to gain under 4 meV more in the first or 8 meV in the second, and that gain is counted. One that runs out of steps may have up to 50 meV left. The size correction (after Kumagai and Oba) uses a static permittivity of 9.8 to 11.5 by axis.", "VASP then ran DD-RSH-CAM on four of the defect's structures and on the perfect cell, with the atoms held. Those are the states that were stable in r²SCAN or might become so, and the hybrid hasn't tested any other charge. The valence-band top is the perfect cell's highest level, moved by r²SCAN's step from its k-point to the true top, and the gap of 2.9 eV is DD-RSH-CAM's by our DFT code. DD-RSH-CAM's share of exact exchange falls from 100% at short range to 17% at long range, which is the inverse of the crystal's electronic permittivity, and is half way between at 0.4 Å.", "Only its likeliest places were calculated, so a lower one may have been missed. Only the nearest neighbours are listed, so longer bonds may be left out.", "The remaining notes are on the crystal's structure and ground state.", "The gap in r²SCAN is typically 20 to 30% too narrow, by our tests."], "caution": "The crystal's structure or ground state is in some doubt; see the notes after the results.", "structure": {"cell": {"a": 13.503, "b": 7.856, "c": 6.341}, "sites": [["Mg", "4a", 0, 0, 0], ["Mg", "4c", 0.2312, 0.25, 0.4968], ["Ge", "4c", 0.4116, 0.25, 0.9108], ["Se", "4c", 0.0709, 0.25, 0.748], ["Se", "4c", 0.4073, 0.25, 0.2787], ["Se", "8d", 0.168, 0.5157, 0.2458]], "relaxed_in": "r²SCAN", "starting_structure": "a calculated one from the Materials Project"}, "values": {"host_band_gap_eV": 2.93, "stable_charges": [1, -1], "transition_levels": [{"charges": "+1/-1", "above_valence_band_eV": 2.12, "below_conduction_band_eV": 0.81}]}, "ground_state": {"method": "r²SCAN", "program": "our DFT code", "energy_above_hull_meV_per_atom": 0, "magnetic_order": "none"}, "notes_on_the_results": {"notes": ["As the Fermi level rises through the gap, the defect's charge goes from +1 to −1. (+1/−1) lies 2.12 eV above the valence-band top and 0.81 eV below the conduction-band bottom. It takes more than one electron at once (negative U), and there the charge 0 lies 0.31 eV higher.", "Counting from the valence-band top, the study from r²SCAN's energies, in HSE06's gap of 2.4 eV, has (+1/−1) at 1.73 eV. That puts (+1/−1) 0.70 eV below HSE06's conduction-band bottom.", "At a charge of +1, it has 1 Se at 1.54 Å. At a charge of −1, it has 1 Se at 1.52 Å.", "The remaining notes are on the crystal's structure and ground state.", "Learned potentials relaxed some other structures of this formula and put them higher, and DFT didn't calculate them, so one may still be lower."]}, "run_times": {"this_property": ["Our DFT code, r²SCAN DFPT permittivity and Born charges with their ground state (28 atoms, 24 k-points, further k-points of its own for the field's response): 1.8 min on 16 vCPUs (AMD EPYC).", "Our DFT code, RPA@r²SCAN dielectric matrix at one q-point with its ground state (28 atoms, 2 k-points, 2,806 empty bands, 100 eV screening cutoff): 2.4 min on 16 vCPUs (AMD EPYC).", "Our DFT code, DD-RSH-CAM single point (28 atoms, 18 k-points): 1.9 min on 32 vCPUs (AMD EPYC).", "Our DFT code, DD-RSH-CAM's screened stand-in single point with band energies (28 atoms, 18 k-points, bands at 1 k-point): 5.2 min on 32 vCPUs (AMD EPYC).", "Our DFT code, r²SCAN single point (28 atoms, 18 k-points): 24 s on 4 vCPUs (AMD EPYC).", "Our DFT code, HSE06 single point with band energies (28 atoms, 18 k-points, bands at 1 k-point): 2.7 min on 32 vCPUs (AMD EPYC).", "Our DFT code, r²SCAN single point with band energies (28 atoms, 32 k-points, bands at 4 k-points): 13 s on 16 vCPUs (AMD EPYC).", "Our DFT code, r²SCAN DFPT Γ-point phonons, permittivity and Born charges with their ground state (28 atoms, 24 k-points, further k-points of its own for the field's response): 5.5 min on 16 vCPUs (AMD EPYC).", "pydefect, finite-size charge corrections, 21 runs: 2 to 4 s each on 4 vCPUs, summing to 55 s.", "Its runs, timed or not, include those on the perfect crystal, and the semilocal search for the defect's structures."]}}